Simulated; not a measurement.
{"formula": "Zr3FeZn2", "space_group": "P4/mmm", "property": "magnetic moments under pressure", "method": {"name": "r²SCAN, from cells of slightly less and more volume with the shape and atoms relaxed, at 0 K", "program": "dft", "known_error": "In our tests of r²SCAN on three strongly magnetic metals, the net moment's fall with pressure was within 12% of the measured one in two of them, but three times too small in YFe₂, and in 29 crystals whose d ln m/d ln V was 1 or more, another meta-GGA found no magnetic order in half, and typically differed by a factor of two in the rest."}, "notes": ["The remaining notes are on the crystal's structure and ground state.", "r²SCAN puts the magnetic metals Cr, Fe and Co too low in energy beside many of their compounds, so one that has been made can seem unstable, most of all where that element is among its competing phases.", "r²SCAN can give a metal moments that are too large, or that the real one lacks, and can choose the wrong order."], "structure": {"cell": {"a": 3.287, "c": 9.882}, "sites": [["Zr", "1a", 0, 0, 0], ["Zr", "2g", 0, 0, 0.3447], ["Fe", "1d", 0.5, 0.5, 0.5], ["Zn", "2h", 0.5, 0.5, 0.1715]], "relaxed_in": "r²SCAN", "starting_structure": "a calculated one from the Alexandria database"}, "values": {"log_moment_slope_with_log_volume": 2.69, "hydrostatic_bulk_modulus_GPa": 111}, "ground_state": {"method": "r²SCAN", "program": "dft", "energy_above_hull_meV_per_atom": 32, "magnetic_order": "antiferromagnetic"}, "notes_on_the_results": {"notes": ["With 2% less and more volume (steps of 0.02 in ln V), and the shape and atoms relaxed, in the same magnetic order, the pressure changes by +2.32 and −2.13 GPa, which is a bulk modulus of 111 GPa. Each 1% of volume changes a by 0.31% and c by 0.37%.", "The integral of the spin density's size, which is 0.53 μB per atom, changes by −5.36% when squeezed and by +5.42% when stretched, so d ln m/d ln V is 2.69."]}, "run_times": {"this_property": ["r²SCAN relaxation in a fixed cell, 5 runs (12 atoms, 484 k-points, spin-polarised): from 24 s (1 step) to 46 s (4 steps) on 16 vCPUs (AMD EPYC), summing to 2.8 min."]}}